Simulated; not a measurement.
{"formula": "Y2Co5Ga2", "space_group": "R-3m", "property": "magnetocrystalline anisotropy and orbital moments", "method": {"name": "r²SCAN with spin–orbit coupling, in the projected form, by second variation, summed by tetrahedra, without the spins' canting", "program": "dft", "known_error": "On 20 ferromagnetic metals in our tests, given their measured structures and orders, it had the measured easy direction for 16 and the anisotropy constant within a factor of two for 10, but another order can reverse its sign. r²SCAN has no unique form for spins that can tilt. On 60 random magnets with small cells, in the DFT code but with smearing, older PAW data and coarser k-meshes, the spin–orbit part in its multicollinear form, which we trust less, differed from the projected form's by a median of 21%, and had the other sign for 6."}, "notes": ["The anisotropy is for 0 K, and includes the dipolar energy. We haven't tested the orbital moments against measurements.", "The remaining notes are on the crystal's structure and ground state.", "r²SCAN puts the magnetic metals Cr, Fe and Co too low in energy beside many of their compounds, so one that has been made can seem unstable, most of all where that element is among its competing phases.", "r²SCAN can give a metal moments that are too large, or that the real one lacks, and can choose the wrong order."], "structure": {"cell": {"a": 5.169, "c": 35.074}, "sites": [["Y", "6c", 0, 0, 0.3524], ["Y", "6c", 0, 0, 0.4509], ["Co", "3a", 0, 0, 0], ["Co", "9d", 0.5, 0, 0.5], ["Co", "18h", 0.1658, 0.8342, 0.9447], ["Ga", "6c", 0, 0, 0.1116], ["Ga", "6c", 0, 0, 0.2229]], "relaxed_in": "r²SCAN", "starting_structure": "a guess, made by putting other elements into another crystal's structure, and relaxing or resizing it with learned potentials"}, "values": {"anisotropy_constant_MJ_per_m3": -0.35, "anisotropy_energy_meV_per_magnetic_atom": -0.059, "easy_plane_at_right_angles_to": "c", "direction_is_clear_of_the_k_point_error": true, "field_that_turns_it_out_of_the_plane_T": 3.9, "spin_magnetisation_T": 0.22, "orbital_moments_μB": {"spins along c": {"Y1": -0.011, "Y2": 0.001, "Co1": 0.081, "Co2": 0.072, "Co3": 0.08}, "spins along a": {"Y1": -0.013, "Y2": -0.004, "Co1": 0.074, "Co2": 0.071, "Co3": 0.081}}}, "ground_state": {"method": "r²SCAN", "program": "dft", "energy_above_hull_meV_per_atom": 83, "magnetic_order": "ferrimagnetic"}, "notes_on_the_results": {"notes": ["In the calculated order, spins are parallel out to 2.60 Å, and opposed in all of the Co2–Co3 pairs at 3.91 Å and in none of the Co3–Co3 pairs at 4.15 Å. An element's sites are numbered as they come in the structure. The real crystal's pattern can be another.", "Spin–orbit coupling is added to the collinear state by second variation. In r²SCAN the spin moments within atomic spheres are Y1 −0.26, Y2 0.03, Co1 1.89, Co2 −1.28, Co3 1.49 μB.", "The spins lie in the plane at right angles to c. Along c they cost 0.059 meV per magnetic atom more, so K = −0.350 MJ/m³, to within about 0.016 from the k-points and how they are summed.", "In meV per magnetic atom, the energy along a less that along c is made of −0.0353 from spin–orbit coupling in second variation with smearing, −0.0055 from removing the smearing and −0.0183 from the dipolar fields between the atoms (without a sample's shape). Half the change in each element's spin–orbit energy is Y −0.0147, Co −0.0142, Ga −0.0048. That splits what two elements cause together equally between them, and would add up to the first part if second order were exact.", "Orbital moments are means over a site's atoms, projected on orthogonalised (Löwdin) atomic orbitals, in second variation, and positive where parallel to the atom's spin.", "As a magnet it has no easy axis, and so no magnetic hardness.", "The dipolar part is summed over the spin density of the run without spin–orbit coupling. It leaves out each atom's field on itself, taking an atom to be all the points that lie nearest to it. With touching spheres as the atoms, it would be −0.017 meV per magnetic atom, in place of −0.018.", "In its projected form, r²SCAN sees the spin density only along the direction that is being tested, so a tilt of the spins away from that direction has no exchange field. Symmetry lets the spins cant when they lie along some of these directions. The projected form leaves out the energy of that canting, which can exceed the whole anisotropy, and reverse its sign.", "The finest k-mesh has 1,568 points. The directions' energies are summed on it by tetrahedra, which have no smearing but converge more slowly with the k-mesh. The density, the spin and orbital moments and the elements' shares have a Gaussian smearing of 0.1 eV. The PAW data and the cutoff, of 561 eV, are the defaults of the DFT code."]}, "run_times": {"this_property": ["r²SCAN single point (18 atoms, 196 k-points, spin-polarised): 40 s on 8 vCPUs (Intel Xeon).", "NumPy and SciPy, dipolar sum over the spin density: 14 s on 8 vCPUs (Intel Xeon).", "r²SCAN single point with force-theorem magnetic anisotropy, continued from the converged state (18 atoms, 196 k-points, 1,568-point k-mesh for the non-self-consistent bands, spin-polarised): 5.9 min on 8 vCPUs (Intel Xeon).", "Together these used 55 vCPU-minutes."]}}